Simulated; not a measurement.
{"material": "RhSb on CdSe(000-1)", "family": "metallic compounds on III–V and II–VI semiconductors", "design": {"semiconductor": "CdSe", "face": "(000-1)", "contact": "RhSb"}, "name": "RhSb on CdSe(000-1)", "semiconductor": "CdSe", "semiconductor_face": "(000-1)", "contact": "RhSb", "contact_structure": "relaxed from COD 9009911", "contact_space_group": "Pnma", "spin": "none, so any magnetic order is left out", "terminating_element": null, "segregated_element": null, "method": "Periodic cells of alternating semiconductor and contact, each with two interfaces and its own orientation of the contact, which takes the strain. The learned potential PET-MAD chose each cell's endings and arrangement. Our DFT code then relaxed all but the semiconductor's middle in r²SCAN (PAW, 480 eV). A barrier joins r²SCAN's Fermi level to the bulk's HSE06 band edges through the electrostatic potential in that middle, with spin–orbit coupling in the valence edge. It is the named face's, and the interface energy is the mean of that face's and the opposite one's. The interface energy is against the bulk semiconductor and the strained contact, whose strain energy is the learned potential's, at the chemical potentials given, which are in the middle of any range that is left free, and against the pure element for any added atoms. That with no reservoir has each cell at the potentials that favour it least, of those that the two crystals allow. A relaxation has settled once its forces are under 0.12 eV/Å and the next step promises under 0.03 eV, or once they are under 0.35 eV/Å and two steps have gained under 0.03 eV.", "check_against_measurements": {"summary": "This method failed its comparison with measurements on such contacts. Against 47 published barriers of cleanly laid contacts on III–V crystals, nearly all pure metals and two on an antimony-covered face, it was 0.30 eV off (root mean square), and 0.19 eV too low on average. The difference between two contacts on one crystal was 0.22 eV off, which is worse than the 0.17 eV of predicting none, though the difference between two semiconductors under one metal did beat that. These compounds, the ordered alloys and interface energies are unchecked. So these values are this method's, and aren't known to be a real contact's.", "properties": {}}, "notes": ["on this polar face the barrier is rough, as the potential's slope in the semiconductor's middle is followed in a straight line to the face", "every interface is clean and at 0 K; the search lets the outer 3 to 4 Å of each crystal mix, which for a reactive metal can take up most or all of the contact, as that may be only 11 Å thick", "the search is short and can miss the lowest arrangement, and the barriers have no image lowering or band bending", "the k-mesh is shifted to leave out the zone's centre, so states at a band's very edge aren't sampled; a negative barrier means that the Fermi level lies in the band, and its size is rough", "VASP supplied the band edges' small steps from the k-mesh to the true extrema, and the spin–orbit shift", "the search could add or remove outer atoms, so the element that meets the contact needn't be the one that usually ends this face", "the comparison with measurements above has no II–VI crystal; in a separate one, electron barriers on ZnS, ZnTe and CdTe were nearly 0.4 eV too low"], "caution": "Some of these results are doubtful; see the notes after them.", "electron_barrier_eV": 0.33, "hole_barrier_eV": 1.09, "hse06_band_gap_eV": 1.41, "interface_energy_J_per_m2": 0.82, "interface_energy_with_no_reservoir_J_per_m2": 0.99, "values_are": "means over the cells", "cells_without_a_result": 0, "barrier_standard_error_eV": 0.35, "barrier_standard_error_is": "from these cells' scatter", "chemical_potentials_against_the_elements_eV": {"Cd": -0.76, "Se": -0.76, "Rh": -0.52, "Sb": -0.52}, "cells": [{"contact_face": "(100)", "contact_strains_percent": [1.9, -3.1], "area_angstrom2": 49.1, "formula": "Cd21Rh17Sb18Se23", "electron_barrier_eV": 0.67, "hole_barrier_eV": 0.74, "interface_energy_J_per_m2": 0.78, "rough_electron_barrier_at_the_opposite_face_eV": -0.06, "k_mesh": [4, 4, 1], "largest_force_eV_per_angstrom": 0.103, "relaxation_settled": true, "thickest_mixed_layer_angstrom": 0.0, "contact_atoms": 35, "contact_atoms_over_3.6_angstrom_from_the_semiconductors": 23, "structure_from_the_learned_potential": {"lattice_angstrom": [[6.519, 3.764, 0.0], [-6.519, 3.764, 0.0], [3.382, 1.063, 39.927]], "species": ["Sb", "Sb", "Sb", "Sb", "Rh", "Rh", "Rh", "Rh", "Sb", "Sb", "Se", "Se", "Cd", "Cd", "Cd", "Se", "Se", "Se", "Cd", "Cd", "Cd", "Se", "Se", "Se", "Cd", "Cd", "Cd", "Se", "Se", "Se", "Cd", "Cd", "Cd", "Se", "Se", "Se", "Cd", "Cd", "Cd", "Se", "Se", "Se", "Cd", "Cd", "Cd", "Se", "Se", "Se", "Cd", "Cd", "Cd", "Se", "Se", "Se", "Rh", "Sb", "Sb", "Sb", "Sb", "Rh", "Rh", "Rh", "Rh", "Sb", "Sb", "Sb", "Sb", "Rh", "Rh", "Rh", "Rh", "Sb", "Sb", "Sb", "Sb", "Rh", "Rh", "Rh", "Rh"], "cartesian_positions_angstrom": [[-1.132, 4.278, -15.201], [2.151, 2.44, -15.17], [5.432, 4.28, -14.547], [2.141, 6.171, -14.536], [-2.324, 5.916, -13.387], [0.838, 4.048, -13.388], [1.226, 0.807, -13.299], [-2.046, 2.6, -13.288], [3.163, 4.237, -12.132], [-0.033, 6.248, -12.12], [-3.206, 4.259, -11.839], [-0.025, 2.408, -11.803], [-0.014, -0.059, -9.408], [2.236, 3.792, -9.373], [-2.23, 3.818, -9.225], [2.085, 1.291, -8.442], [-2.11, 1.286, -8.438], [0.022, 4.965, -8.436], [2.173, 1.255, -5.757], [-2.173, 1.255, -5.757], [0.0, 5.018, -5.757], [-2.173, 3.764, -4.877], [0.0, 0.0, -4.877], [2.173, 3.764, -4.877], [-2.173, 3.764, -2.212], [0.0, 0.0, -2.212], [2.173, 3.764, -2.212], [2.173, 1.255, -1.332], [-2.173, 1.255, -1.332], [0.0, 5.018, -1.332], [2.173, 1.255, 1.332], [-2.173, 1.255, 1.332], [0.0, 5.018, 1.332], [-2.173, 3.764, 2.212], [0.0, 0.0, 2.212], [2.173, 3.764, 2.212], [-2.173, 3.764, 4.877], [0.0, 0.0, 4.877], [2.173, 3.764, 4.877], [2.173, 1.255, 5.757], [-2.173, 1.255, 5.757], [0.0, 5.018, 5.757], [2.161, 1.251, 8.41], [-2.172, 1.234, 8.453], [0.01, 5.018, 8.405], [-2.173, 3.782, 9.266], [2.148, 3.744, 9.313], [0.022, 7.504, 9.32], [-2.176, 3.936, 11.921], [2.0, 3.696, 11.992], [0.146, 7.414, 11.998], [4.334, 5.007, 12.366], [2.178, 1.262, 13.044], [-0.037, 4.997, 13.095], [-2.183, 1.403, 14.754], [0.137, 1.587, 15.683], [-3.212, 3.49, 15.69], [0.073, 5.343, 16.241], [3.342, 3.46, 16.279], [-5.178, 3.771, 17.438], [-2.245, 5.083, 17.487], [1.019, 3.215, 17.492], [-1.891, 1.899, 17.555], [2.265, 5.354, 18.686], [5.52, 3.465, 18.69], [2.267, 1.602, 19.316], [-0.974, 3.511, 19.318], [4.273, 5.078, 20.502], [1.02, 6.965, 20.484], [1.35, 3.761, 20.554], [-1.921, 5.645, 20.553], [-3.166, 3.478, 21.738], [0.09, 1.593, 21.735], [3.351, 3.469, 22.342], [0.093, 5.357, 22.334], [-1.915, 1.885, 23.525], [-5.171, 3.764, 23.521], [1.017, 3.204, 23.582], [-2.227, 5.088, 23.585]]}, "structure_relaxed_in_r2scan": {"lattice_angstrom": [[6.519, 3.764, 0.0], [-6.519, 3.764, 0.0], [3.398, 1.07, 39.967]], "species": ["Sb", "Sb", "Sb", "Sb", "Rh", "Rh", "Rh", "Rh", "Sb", "Sb", "Se", "Se", "Cd", "Cd", "Cd", "Se", "Se", "Se", "Cd", "Cd", "Cd", "Se", "Se", "Se", "Cd", "Cd", "Cd", "Se", "Se", "Se", "Cd", "Cd", "Cd", "Se", "Se", "Se", "Cd", "Cd", "Cd", "Se", "Se", "Se", "Cd", "Cd", "Cd", "Se", "Se", "Se", "Cd", "Cd", "Cd", "Se", "Se", "Se", "Rh", "Sb", "Sb", "Sb", "Sb", "Rh", "Rh", "Rh", "Rh", "Sb", "Sb", "Sb", "Sb", "Rh", "Rh", "Rh", "Rh", "Sb", "Sb", "Sb", "Sb", "Rh", "Rh", "Rh", "Rh"], "cartesian_positions_angstrom": [[-1.131, 4.286, -15.22], [2.14, 2.442, -15.173], [5.426, 4.271, -14.549], [2.14, 6.167, -14.532], [-2.308, 5.909, -13.4], [0.864, 4.059, -13.398], [1.208, 0.791, -13.339], [-2.062, 2.597, -13.318], [3.186, 4.238, -12.135], [-0.028, 6.248, -12.108], [-3.229, 4.24, -11.859], [-0.039, 2.401, -11.813], [0.008, -0.004, -9.415], [2.255, 3.798, -9.332], [-2.164, 3.817, -9.275], [2.144, 1.293, -8.435], [-2.102, 1.303, -8.42], [0.048, 5.009, -8.432], [2.173, 1.255, -5.757], [-2.173, 1.255, -5.757], [0.0, 5.018, -5.757], [-2.173, 3.764, -4.877], [0.0, 0.0, -4.877], [2.173, 3.764, -4.877], [-2.173, 3.764, -2.212], [0.0, 0.0, -2.212], [2.173, 3.764, -2.212], [2.173, 1.255, -1.332], [-2.173, 1.255, -1.332], [0.0, 5.018, -1.332], [2.173, 1.255, 1.332], [-2.173, 1.255, 1.332], [0.0, 5.018, 1.332], [-2.173, 3.764, 2.212], [0.0, 0.0, 2.212], [2.173, 3.764, 2.212], [-2.173, 3.764, 4.877], [0.0, 0.0, 4.877], [2.173, 3.764, 4.877], [2.173, 1.255, 5.757], [-2.173, 1.255, 5.757], [0.0, 5.018, 5.757], [2.137, 1.258, 8.408], [-2.195, 1.241, 8.45], [-0.016, 5.026, 8.414], [-2.203, 3.781, 9.248], [2.13, 3.749, 9.287], [-0.005, 7.518, 9.307], [-2.205, 3.892, 11.909], [1.985, 3.695, 11.969], [0.112, 7.426, 11.988], [4.302, 4.995, 12.432], [2.158, 1.258, 13.031], [-0.068, 4.991, 13.013], [-2.155, 1.42, 14.832], [0.153, 1.589, 15.731], [-3.222, 3.466, 15.751], [0.094, 5.318, 16.236], [3.345, 3.419, 16.243], [-5.148, 3.806, 17.526], [-2.241, 5.062, 17.544], [1.065, 3.172, 17.57], [-1.893, 1.897, 17.624], [2.262, 5.355, 18.672], [5.538, 3.453, 18.667], [2.293, 1.614, 19.386], [-0.953, 3.523, 19.349], [4.275, 5.066, 20.53], [1.023, 6.942, 20.531], [1.369, 3.811, 20.588], [-1.875, 5.686, 20.586], [-3.155, 3.479, 21.751], [0.096, 1.599, 21.74], [3.365, 3.461, 22.361], [0.1, 5.351, 22.371], [-1.902, 1.902, 23.546], [-5.178, 3.783, 23.544], [1.037, 3.178, 23.616], [-2.215, 5.062, 23.618]]}}, {"contact_face": "(101)", "contact_strains_percent": [-0.9, -3.1], "area_angstrom2": 65.4, "formula": "Cd32Rh24Sb24Se32", "electron_barrier_eV": -0.02, "hole_barrier_eV": 1.44, "interface_energy_J_per_m2": 0.86, "rough_electron_barrier_at_the_opposite_face_eV": 0.55, "k_mesh": [4, 4, 1], "largest_force_eV_per_angstrom": 0.094, "relaxation_settled": true, "thickest_mixed_layer_angstrom": 0.0, "contact_atoms": 48, "contact_atoms_over_3.6_angstrom_from_the_semiconductors": 34, "structure_from_the_learned_potential": {"lattice_angstrom": [[6.519, 3.764, 0.0], [-4.346, 7.528, 0.0], [-2.013, -0.003, 41.786]], "species": ["Sb", "Sb", "Rh", "Rh", "Rh", "Rh", "Sb", "Sb", "Sb", "Sb", "Rh", "Rh", "Sb", "Rh", "Sb", "Rh", "Cd", "Cd", "Cd", "Cd", "Se", "Se", "Se", "Se", "Cd", "Cd", "Cd", "Cd", "Se", "Se", "Se", "Se", "Cd", "Cd", "Cd", "Cd", "Se", "Se", "Se", "Se", "Cd", "Cd", "Cd", "Cd", "Se", "Se", "Se", "Se", "Cd", "Cd", "Cd", "Cd", "Se", "Se", "Se", "Se", "Cd", "Cd", "Cd", "Cd", "Se", "Se", "Se", "Se", "Cd", "Cd", "Cd", "Cd", "Se", "Se", "Se", "Se", "Cd", "Cd", "Cd", "Cd", "Se", "Se", "Se", "Se", "Rh", "Rh", "Sb", "Rh", "Sb", "Rh", "Sb", "Sb", "Sb", "Sb", "Rh", "Rh", "Rh", "Rh", "Sb", "Sb", "Rh", "Rh", "Rh", "Rh", "Sb", "Sb", "Sb", "Sb", "Sb", "Sb", "Sb", "Sb", "Rh", "Rh", "Rh", "Rh"], "cartesian_positions_angstrom": [[-1.302, 7.328, -17.816], [1.939, 9.198, -17.724], [1.69, 2.054, -17.849], [1.23, 6.687, -17.863], [5.028, 3.952, -17.819], [-2.033, 4.811, -17.841], [3.73, 6.154, -16.969], [0.437, 4.239, -16.935], [3.298, 3.148, -15.841], [0.045, 1.239, -15.73], [-1.755, 8.219, -15.438], [1.456, 9.988, -15.3], [-2.51, 5.758, -15.229], [2.025, 5.338, -15.252], [0.701, 7.514, -15.108], [-1.287, 3.467, -15.169], [4.155, 5.17, -13.25], [0.183, 4.886, -13.064], [-2.128, 8.677, -12.727], [2.058, 8.938, -12.624], [4.356, 7.624, -12.097], [2.281, 3.712, -11.951], [6.338, 3.95, -11.992], [0.028, 7.38, -11.829], [-2.168, 3.775, -9.374], [2.19, 3.755, -9.292], [6.471, 3.811, -9.323], [0.019, 7.509, -9.181], [2.198, 8.821, -8.441], [2.158, 1.245, -8.418], [4.32, 5.061, -8.414], [-0.001, 4.978, -8.412], [2.173, 8.782, -5.757], [2.173, 1.255, -5.757], [4.346, 5.018, -5.757], [0.0, 5.018, -5.757], [4.346, 7.528, -4.877], [0.0, 7.528, -4.877], [0.0, 0.0, -4.877], [2.173, 3.764, -4.877], [4.346, 7.528, -2.212], [0.0, 7.528, -2.212], [0.0, 0.0, -2.212], [2.173, 3.764, -2.212], [2.173, 8.782, -1.332], [2.173, 1.255, -1.332], [4.346, 5.018, -1.332], [0.0, 5.018, -1.332], [2.173, 8.782, 1.332], [2.173, 1.255, 1.332], [4.346, 5.018, 1.332], [0.0, 5.018, 1.332], [4.346, 7.528, 2.212], [0.0, 7.528, 2.212], [0.0, 0.0, 2.212], [2.173, 3.764, 2.212], [4.346, 7.528, 4.877], [0.0, 7.528, 4.877], [0.0, 0.0, 4.877], [2.173, 3.764, 4.877], [2.173, 8.782, 5.757], [2.173, 1.255, 5.757], [4.346, 5.018, 5.757], [0.0, 5.018, 5.757], [2.236, 8.708, 8.41], [2.141, 1.333, 8.412], [4.352, 4.984, 8.398], [-0.015, 5.031, 8.416], [2.19, 11.237, 9.235], [-0.032, 7.574, 9.238], [2.165, 3.826, 9.359], [-2.124, 3.694, 9.359], [2.206, 11.058, 11.849], [-0.264, 7.645, 11.855], [2.092, 3.964, 12.023], [4.498, 7.252, 12.024], [2.226, 8.484, 12.716], [-0.132, 5.192, 12.833], [1.9, 1.438, 12.823], [4.502, 4.734, 13.085], [0.025, 1.439, 15.094], [3.364, 3.444, 15.107], [0.187, 8.672, 15.173], [2.711, 8.076, 15.191], [-2.982, 6.768, 15.202], [-0.475, 6.148, 15.223], [-1.255, 3.684, 15.758], [2.028, 5.594, 15.793], [1.587, 2.578, 16.825], [4.87, 4.477, 16.902], [3.561, 6.696, 17.727], [-0.285, 9.577, 17.744], [0.31, 4.761, 17.747], [-3.51, 7.69, 17.756], [-0.97, 7.025, 17.664], [2.258, 8.937, 17.661], [-2.291, 5.518, 19.488], [0.984, 7.401, 19.476], [4.814, 4.532, 19.516], [1.552, 2.636, 19.5], [-0.992, 3.294, 19.573], [2.259, 5.164, 19.558], [-3.572, 7.757, 20.358], [-0.314, 9.637, 20.338], [2.522, 8.481, 21.348], [-0.73, 6.599, 21.339], [4.292, 5.422, 22.135], [1.037, 3.54, 22.175], [-1.513, 4.188, 22.178], [1.748, 6.065, 22.168], [1.222, 10.707, 22.202], [-2.01, 8.852, 22.194]]}, "structure_relaxed_in_r2scan": {"lattice_angstrom": [[6.519, 3.764, 0.0], [-4.346, 7.528, 0.0], [-2.03, -0.02, 41.794]], "species": ["Sb", "Sb", "Rh", "Rh", "Rh", "Rh", "Sb", "Sb", "Sb", "Sb", "Rh", "Rh", "Sb", "Rh", "Sb", "Rh", "Cd", "Cd", "Cd", "Cd", "Se", "Se", "Se", "Se", "Cd", "Cd", "Cd", "Cd", "Se", "Se", "Se", "Se", "Cd", "Cd", "Cd", "Cd", "Se", "Se", "Se", "Se", "Cd", "Cd", "Cd", "Cd", "Se", "Se", "Se", "Se", "Cd", "Cd", "Cd", "Cd", "Se", "Se", "Se", "Se", "Cd", "Cd", "Cd", "Cd", "Se", "Se", "Se", "Se", "Cd", "Cd", "Cd", "Cd", "Se", "Se", "Se", "Se", "Cd", "Cd", "Cd", "Cd", "Se", "Se", "Se", "Se", "Rh", "Rh", "Sb", "Rh", "Sb", "Rh", "Sb", "Sb", "Sb", "Sb", "Rh", "Rh", "Rh", "Rh", "Sb", "Sb", "Rh", "Rh", "Rh", "Rh", "Sb", "Sb", "Sb", "Sb", "Sb", "Sb", "Sb", "Sb", "Rh", "Rh", "Rh", "Rh"], "cartesian_positions_angstrom": [[-1.278, 7.32, -17.807], [1.975, 9.201, -17.692], [1.778, 2.031, -17.928], [1.244, 6.693, -17.917], [5.053, 3.91, -17.856], [-2.01, 4.821, -17.903], [3.749, 6.148, -16.993], [0.493, 4.247, -17.0], [3.325, 3.147, -15.876], [0.082, 1.282, -15.873], [-1.741, 8.193, -15.423], [1.541, 10.006, -15.234], [-2.437, 5.722, -15.207], [2.033, 5.346, -15.29], [0.742, 7.528, -15.189], [-1.216, 3.486, -15.278], [3.989, 5.341, -13.255], [0.151, 4.788, -13.146], [-2.127, 8.682, -12.707], [2.053, 8.9, -12.54], [4.326, 7.666, -11.917], [2.248, 3.69, -11.899], [6.27, 3.964, -12.096], [0.017, 7.333, -11.836], [-2.201, 3.775, -9.286], [2.164, 3.737, -9.273], [6.43, 3.803, -9.399], [-0.006, 7.497, -9.196], [2.153, 8.837, -8.421], [2.119, 1.214, -8.42], [4.31, 5.04, -8.395], [-0.006, 4.979, -8.378], [2.173, 8.782, -5.757], [2.173, 1.255, -5.757], [4.346, 5.018, -5.757], [0.0, 5.018, -5.757], [4.346, 7.528, -4.877], [0.0, 7.528, -4.877], [0.0, 0.0, -4.877], [2.173, 3.764, -4.877], [4.346, 7.528, -2.212], [0.0, 7.528, -2.212], [0.0, 0.0, -2.212], [2.173, 3.764, -2.212], [2.173, 8.782, -1.332], [2.173, 1.255, -1.332], [4.346, 5.018, -1.332], [0.0, 5.018, -1.332], [2.173, 8.782, 1.332], [2.173, 1.255, 1.332], [4.346, 5.018, 1.332], [0.0, 5.018, 1.332], [4.346, 7.528, 2.212], [0.0, 7.528, 2.212], [0.0, 0.0, 2.212], [2.173, 3.764, 2.212], [4.346, 7.528, 4.877], [0.0, 7.528, 4.877], [0.0, 0.0, 4.877], [2.173, 3.764, 4.877], [2.173, 8.782, 5.757], [2.173, 1.255, 5.757], [4.346, 5.018, 5.757], [0.0, 5.018, 5.757], [2.239, 8.693, 8.418], [2.149, 1.337, 8.417], [4.352, 4.978, 8.4], [-0.008, 5.034, 8.425], [2.193, 11.228, 9.208], [-0.034, 7.573, 9.247], [2.17, 3.826, 9.372], [-2.111, 3.684, 9.354], [2.205, 10.986, 11.825], [-0.303, 7.668, 11.885], [2.077, 3.969, 12.064], [4.495, 7.214, 12.043], [2.224, 8.442, 12.655], [-0.15, 5.2, 12.819], [1.834, 1.436, 12.791], [4.534, 4.684, 13.092], [0.032, 1.419, 15.08], [3.398, 3.46, 15.093], [0.218, 8.69, 15.19], [2.738, 8.068, 15.211], [-2.976, 6.765, 15.225], [-0.459, 6.149, 15.227], [-1.244, 3.678, 15.732], [2.046, 5.603, 15.782], [1.575, 2.619, 16.81], [4.864, 4.5, 16.916], [3.562, 6.719, 17.744], [-0.304, 9.613, 17.751], [0.288, 4.791, 17.754], [-3.516, 7.734, 17.754], [-0.974, 7.05, 17.658], [2.248, 8.961, 17.652], [-2.277, 5.514, 19.466], [0.999, 7.398, 19.453], [4.816, 4.528, 19.5], [1.567, 2.636, 19.463], [-0.981, 3.294, 19.564], [2.265, 5.17, 19.543], [-3.57, 7.76, 20.361], [-0.311, 9.635, 20.348], [2.523, 8.491, 21.316], [-0.726, 6.606, 21.305], [4.289, 5.424, 22.14], [1.055, 3.548, 22.145], [-1.502, 4.192, 22.167], [1.748, 6.078, 22.161], [1.216, 10.714, 22.202], [-2.007, 8.851, 22.194]]}}], "notes_on_the_results": {"notes": ["in cell 1 the two interfaces together are rich in the semiconductor's anions, as the search could choose among a face's endings and add atoms; a real contact with fewer to draw on could have another barrier", "at electron barriers under 0.16 eV the Fermi level is inside r²SCAN's own conduction band, whose electrons may hold the barrier up", "the search could add or remove atoms at the chemical potentials given, as if from a reservoir, and the interface energy includes what that gained; had the two crystals been their only source, with pure elements left over, the same cells would give 0.99 J/m², or less if those elements reacted in turn", "the calculated gap is 0.2 to 0.4 eV narrower than the measured one"]}, "run_times": ["structure search with the learned potential PET-MAD, 2 runs (79 to 112 atoms): 517 to 619 s each on 16 vCPUs (AMD EPYC, Intel Xeon).", "r²SCAN relaxation in our DFT code, 2 runs (79 to 112 atoms): 92 to 113 s each on 16 vCPUs (AMD EPYC).", "r²SCAN single point in our DFT code (79 atoms): 301 s on 16 vCPUs (AMD EPYC).", "r²SCAN single point in our DFT code (112 atoms): 252 s on 16 vCPUs (AMD EPYC)."]}